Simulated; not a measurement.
{"formula": "Ba3Fe2AlO9", "space_group": "P-3m1", "property": "plasma frequency and Fermi velocity", "method": {"name": "r²SCAN+U (U = 2.5 eV on Fe)", "program": "The DFT code and BoltzTraP2 26.3.1", "known_error": "In our tests on 28 metals, its plasma frequencies missed the measured ones by 13% in the median and were mostly too high, most of all in the magnets Fe and FeSn, at 1.7 and 2.6 times the measured."}, "notes": ["BoltzTraP2 interpolated the bands from 394 irreducible k-points. The sums over the Fermi surface are at 300 K, without spin–orbit coupling. The plasma frequency is Drude's, unscreened. All electrons are taken to have one mean free path λ, which isn't calculated. Correlations that make electrons heavier are left out.", "These figures depend on the U, and this method can leave a real Mott insulator metallic.", "These are the figures of the magnetic order that is given, and can change much with that order.", "The remaining notes are on the crystal's structure and ground state.", "r²SCAN+U can choose the wrong magnetic order, or give one to a crystal that really has none."], "caution": "The crystal's structure or ground state is in some doubt; see the notes after the results.", "structure": {"cell": {"a": 5.586, "c": 6.836}, "sites": [["Ba", "1a", 0, 0, 0], ["Ba", "2d", "1/3", "2/3", 0.3325], ["Fe", "2d", "1/3", "2/3", 0.8269], ["Al", "1b", 0, 0, 0.5], ["O", "3e", 0.5, 0, 0], ["O", "6i", 0.1653, 0.8347, 0.6648]], "relaxed_in": "r²SCAN+U (U = 2.5 eV on Fe)", "starting_structure": "a calculated one from the Alexandria database"}, "values": {"plasma_frequency_eV": 2.02, "rms_fermi_velocity_1e5_m_per_s": 2.21, "resistivity_times_mean_free_path_1e-16_ohm_m2": 29.4, "lowest_plasma_frequency_eV": 1.85, "highest_plasma_frequency_eV": 2.1, "resistivity_times_mean_free_path_along_best_axis_1e-16_ohm_m2": 27.0, "resistivity_times_mean_free_path_along_worst_axis_1e-16_ohm_m2": 35.8, "spin_polarisation_of_current_percent": -10}, "ground_state": {"method": "r²SCAN+U", "program": "dft", "energy_above_hull_meV_per_atom": 118, "magnetic_order": "ferromagnetic"}, "notes_on_the_results": {"notes": ["The plasma frequency is 2.10 eV in the ab plane and 1.85 along c, with a root mean square of 2.02.", "The resistivity times λ is 27.0 × 10⁻¹⁶ Ω m² in the ab plane and 35.8 along c, with a harmonic mean of 29.4.", "The mean plasma frequency is 1.35 eV for the majority spin and 1.50 eV for the minority spin, which add in squares. In these sums the two spins have 0.10 and 0.29 states per eV and atom, with root-mean-square velocities of 2.92 and 1.90 × 10⁵ m/s. With one relaxation time, the current's spin polarisation is 10%, in favour of the minority spin.", "The remaining notes are on the crystal's structure and ground state.", "The crystal comes out as a metal with its U, which suits insulators: a U favours moments, and an order of charges or orbitals that would open a gap can be missed."]}, "run_times": {"this_property": ["r²SCAN+U single point with band energies, 5 runs (15 atoms, 486 k-points, spin-polarised): from 15 s (bands at 60 k-points) to 54 s (bands at 320 k-points) on 16 vCPUs, summing to 2.6 min.", "BoltzTraP2, band interpolation and Boltzmann transport, 3 runs (15 atoms): from 5 s (17 bands, 60 irreducible k-points) to 7 s (17 bands, 394 irreducible k-points) on 4 vCPUs (AMD EPYC), summing to 17 s.", "Together these used 42 vCPU-minutes."]}}